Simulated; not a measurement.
{"formula": "NiPtF6", "space_group": "P-31c", "property": "relaxed structure and formation energy", "method": {"name": "r²SCAN+U (U = 2.4 eV on Ni)", "program": "our DFT code", "known_error": "On oxides and halides with a U in our tests, it missed measured formation enthalpies by 0.03 eV per atom and volumes by 1% on average. Its competing phases and elements may have used any of our builds. Put on one zero, their energies agreed within 0.13 meV per atom in nine of ten, but about one magnetic run in fifty ended in another state."}, "notes": ["A learned potential took the relaxation's first steps, and DFT finished it. No distortion of lower symmetry was looked for, except any that an order of spins or orbitals brings, so the crystal may be unstable against one.", "The values with spin–orbit coupling rest on a further run, with no atom moved and the spins started along c. All the others leave it out. In our tests on six compounds, our DFT code and VASP differed by 0.01 eV per atom on average in the coupling's effect on the formation energy.", "The hull is built from a list of measured and predicted phases of these elements, in the same method. Most of those were relaxed by a learned potential and then loosely by DFT, which in a few left the potential's cell as it was.", "The energies of the metals with a U, and of O₂, F₂ and Cl₂, each have a shift that is fitted to measured formation enthalpies.", "In our tests on fluorides of Cr and Co, the method favoured the metal's higher valence by about 0.2 eV per metal atom, which bears on the energy above the hull.", "The formation energy is relative to Ni's fitted energy, fcc Pt and F₂'s fitted energy.", "In our tests on five chlorides and bromides, the gap in r²SCAN with a U was up to 1.5 eV too narrow. We have tested no fluoride, whose gap may be several eV too narrow.", "With spin–orbit coupling a gap in r²SCAN+U is usually too narrow, so it needn't be nearer the real one than the gap without.", "r²SCAN+U can choose the wrong magnetic order, or give one to a crystal that really has none."], "caution": "Some of these results are doubtful; see the notes after them.", "structure": {"cell": {"a": 4.856, "c": 9.187}, "sites": [["Ni", "2c", "1/3", "2/3", 0.25], ["Pt", "2b", 0, 0, 0], ["F", "12i", 0.0021, 0.3278, 0.1231]], "relaxed_in": "r²SCAN+U (U = 2.4 eV on Ni)", "before_relaxation": {"source": "a calculated one from the Alexandria database", "space_group": "P-31c", "cell": {"a": 4.954, "c": 9.285}, "sites": [["Ni", "2c", "1/3", "2/3", 0.25], ["Pt", "2b", 0, 0, 0], ["F", "12i", 0.0046, 0.3277, 0.1232]]}}, "values": {"formation_energy_eV_per_atom": -1.848, "energy_above_hull_meV_per_atom": 9, "band_gap_eV": 2.66, "gap_is_direct": false, "least_direct_gap_eV": 2.75, "density_g_per_cm3": 6.51, "volume_Å3_per_atom": 11.73, "magnetic_order": "ferromagnetic", "kind_of_order_is_decided_in_this_method": true, "net_moment_μB_per_formula_unit": 2.0, "formation_energy_with_spin_orbit_eV_per_atom": -1.867, "band_gap_with_spin_orbit_eV": 2.44, "dimensions_of_bonding": 3, "is_polar": false, "nearest_neighbours_Å": {"Pt–F": 1.95, "Ni–F": 2.0}, "neighbours": {"Ni": "6 F at 2.00 Å [NiF₆ octahedron]", "Pt": "6 F at 1.95 Å [PtF₆ octahedron]", "F": "1 Pt at 1.95 Å and 1 Ni at 2.00 Å (Pt–F–Ni 133°)"}, "shortest_distances_of_other_pairs_Å": {"Ni–Pt": 3.62}, "lowest_mixture_of_other_formulas": [{"formula": "PtF4", "space_group": "Fdd2", "share_of_atoms": 0.625, "formation_energy_eV_per_atom": -1.457, "structure_is_from": "the Materials Project"}, {"formula": "NiF2", "space_group": "P4_2/mnm", "share_of_atoms": 0.375, "formation_energy_eV_per_atom": -2.309, "structure_is_from": "the Materials Project"}], "energy_above_that_mixture_meV_per_atom": -71}, "measured": ["Measured on NiPtF6 (LiSbF6 type, R-3): density 6.35 g/cm³ (powder).", "Measured on NiPtF6 (LiSbF6 type, R-3): saturation moment per atom 0.136 μB (4.2 K, magnetization vs 1/H).", "Measured on NiPtF6 (R-3): volume 12.00 Å³/atom (diffraction)."], "notes_on_the_results": {"notes": ["Through its 6 F, Ni shares corners with 6 Pt. Through its 6 F, Pt shares corners with 6 Ni.", "The crystal lies 9 meV per atom above another structure of this formula, a measured one (COD 1536617) in space group R-3. That structure has a formation energy of −1.857 eV per atom and 12.0 Å³ per atom, and is listed with 8 atoms in its primitive cell. On its own mesh of k-points, that structure's gap is 2.8 eV in r²SCAN+U (a full calculation may find another magnetic order, and a gap that differs by about 1 eV).", "Occupations of the d shells' natural orbitals, out of 1 for each spin, with U = 2.4 eV on Ni: Ni, majority 1.00 × 3, 0.99 × 2 and minority 1.00 × 3, 0.10 × 2.", "The band gap runs from the top of the valence bands at Γ in the majority spin to the bottom of the conduction bands at M in the other. The least direct gap within one spin lies at M."]}, "run_times": {"relaxation_and_ground_state": ["The learned potential PET-OMat, first guess at the structure, which DFT may not use (16 atoms): 12 s on 4 vCPUs (AMD EPYC).", "Our DFT code, r²SCAN+U single point, 7 runs (16 atoms): from 8 s (75 k-points, light settings) to 15 s (75 k-points, spin-polarised) on 4 vCPUs (AMD EPYC), summing to 84 s.", "Our DFT code, r²SCAN+U single point, 6 runs (spin-polarised): from 8 s (32 atoms, 50 k-points, light settings) to 44 s (32 atoms, 128 k-points) on 16 vCPUs (AMD EPYC), summing to 2.0 min.", "Our DFT code, r²SCAN+U relaxation (16 atoms, 75 k-points, spin-polarised, 7 steps): 13 s on 16 vCPUs (AMD EPYC).", "Our DFT code, r²SCAN+U single point with band energies, 2 runs (16 atoms, 256 k-points, spin-polarised): 11 s (bands at 8 k-points) and 16 s (bands at 55 k-points) on 16 vCPUs (AMD EPYC).", "Our DFT code, r²SCAN+U single point with band energies (16 atoms, 48 k-points, bands at 14 k-points, spin-polarised): 16 s on 4 vCPUs (AMD EPYC).", "Our DFT code, r²SCAN+U+SOC single point with band energies, 2 runs (16 atoms, 48 k-points): 40 s (bands at 14 k-points) and 2.8 min (with a search for the band edges over many further k-points) on 16 vCPUs (AMD EPYC).", "Together these used 1.8 vCPU-hours."]}}